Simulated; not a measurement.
{"formula": "Pd2PtAgAu4", "space_group": "P4/mmm", "property": "Bader charges", "method": {"name": "r²SCAN, with Bader's analysis of the density", "program": "our DFT code", "known_error": "In our tests on over 100 crystals, our DFT code's and VASP's mean charges of an element differed by 0.01 e in the median, and by about 0.3 e at most, in perchlorates, where our DFT code's match a calculation with all the electrons."}, "notes": ["Sites are numbered by element in the order of the structure's list, and are given only where an element's atoms differ by 0.05 e or more.", "A Bader charge is not an oxidation state: in a salt it's usually smaller, and in an alloy it also counts how the atoms share the space.", "Our own script averages the atoms' charges, and gives any maximum of the density on a bond between two like atoms of a non-metal or metalloid to those atoms.", "Electrons between the atoms, as in an electride, count as an atom's unless the density has a maximum there.", "The values leave out spin–orbit coupling."], "structure": {"cell": {"a": 4.041, "c": 8.064}, "sites": [["Pd", "1a", 0, 0, 0], ["Pd", "1d", 0.5, 0.5, 0.5], ["Pt", "1b", 0, 0, 0.5], ["Ag", "1c", 0.5, 0.5, 0], ["Au", "4i", 0, 0.5, 0.2524]], "relaxed_in": "r²SCAN", "starting_structure": "a calculated one from the Alexandria database"}, "values": {"mean_charges_e": {"Pd": 0.07, "Pt": -0.15, "Ag": 0.28, "Au": -0.07}, "charges_of_unlike_sites_e": {"Pd1": 0.0, "Pd2": 0.13}, "mean_basin_volumes_Å3": {"Pd": 15.2, "Pt": 17.2, "Ag": 14.9, "Au": 17.3}}, "ground_state": {"method": "r²SCAN", "program": "our DFT code", "energy_above_hull_meV_per_atom": 30, "magnetic_order": "none"}, "run_times": {"this_property": ["Our DFT code, r²SCAN single point with Bader charges (8 atoms, 648 k-points): 23 s on 4 vCPUs (AMD EPYC)."]}}